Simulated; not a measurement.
{"formula": "PdSeO3", "space_group": "P2_1/m", "property": "point defect", "of": {"defect": "Pd vacancy"}, "method": {"name": "r²SCAN+rVV10 supercell at one k-point, searched from several starting structures in PBEsol, corrected for its size, and set against HSE06's band edges", "program": "VASP 6.6.1, with our DFT code for the band edges and the permittivity, and pydefect 0.10.1 for the correction", "known_error": "This sort of defect wasn't checked systematically, but donors' levels deeper than 0.1 eV were 0.4 eV from measured ones on average, and anion vacancies' 0.6 eV, and localised holes were up to 0.8 eV too deep; formation energies were 0.5 eV off for Schottky and Frenkel pairs, nearly all in halides, and a like calculation of neutral oxygen vacancies was 0.8 eV off."}, "notes": ["Charges from +2 to −2 were calculated, in a supercell of 60 atoms whose images lie 9.9 Å apart. There, at one mean-value k-point, away from Γ, VASP relaxed 20 defect structures with PBEsol, and then, with r²SCAN+rVV10, the best at each charge that the defect held. A relaxation stops, often at its first step in the second functional, once it is predicted to gain under 4 meV more in the first or 8 meV in the second, and that gain is counted. One that runs out of steps may have up to 50 meV left. The size correction (after Kumagai and Oba) uses a static permittivity of 5.1 to 7.5 by axis.", "At a charge of 0 or above, the vacancy's holes can bond the anions around it in many ways. So further starting structures brought those anions together, or moved one towards the empty site. The most promising new structures, if any, were also relaxed in r²SCAN+rVV10, and count where it finds them clearly lower. A still lower one isn't ruled out.", "The remaining notes are on the crystal's structure and ground state.", "In our tests on compounds of Rh, Ir, Pd, Pt or Au with oxygen or a halogen, the gap in r²SCAN+rVV10 was typically 30 to 50% narrower than HSE06's, which may itself be too wide."], "caution": "Some of these results are doubtful; see the notes after them.", "values": {"host_band_gap_eV": 2.84, "stable_charges": [0, -1, -2], "further_charges_may_be_stable": true, "transition_levels": [{"charges": "0/-1", "above_valence_band_eV": null, "below_conduction_band_eV": null}, {"charges": "-1/-2", "above_valence_band_eV": 1.08, "below_conduction_band_eV": 1.76, "kind": "hole localised at the defect"}], "formation_energy_with_fermi_level_at_valence_band_top_eV": {"0": null, "-1": 3.51, "-2": 4.6}, "formation_energy_with_fermi_level_in_mid_gap_eV": 1.75, "growth_for_these_energies": {"chemical_potentials_from_elements_at_0_K_eV": {"Pd": -0.3}, "in_equilibrium_with": ["solid PdO from the Materials Project", "solid PdSe₂O₅ from the Materials Project", "solid PdSe from the Materials Project"]}, "unpaired_electrons": {"-1": 1, "-2": 0}}, "structure": {"cell": {"a": 3.87, "b": 6.385, "c": 6.112, "beta": 96.4}, "sites": [["Pd", "2a", 0, 0, 0], ["Se", "2e", 0.4376, 0.25, 0.6696], ["O", "2e", 0.2926, 0.25, 0.9411], ["O", "4f", 0.2966, 0.5395, 0.2901]], "relaxed_in": "r²SCAN+rVV10", "starting_structure": "a measured one from the Crystallography Open Database"}, "ground_state": {"method": "r²SCAN+rVV10", "program": "our DFT code", "energy_above_hull_meV_per_atom": 5, "magnetic_order": "none"}, "notes_on_the_results": {"notes": ["Aligned by the mean electrostatic potential, HSE06's valence-band top lies 0.87 eV below r²SCAN+rVV10's, and its conduction-band bottom 0.63 eV above r²SCAN+rVV10's, whose gap is 1.34 eV with the supercell's settings. Unless it is said below, a deep level stays put while those edges move, so its depth changes by that edge's shift.", "The level (0/−1) isn't given: a further hole may well be held like the one before it, but this method can't show how deeply. At the level (−1/−2) the hole is localised on a pair of Pd that were 3.19 Å apart. Its energy is taken from the orbital that it empties, in the distorted cell with that orbital filled, since r²SCAN would spread it out, and moves with the valence-band top from r²SCAN to HSE06. In our tests holes that spread this far over their neighbours came out 0.2 to 0.3 eV too deep in a cell of the usual size. It isn't known whether the defect can turn positive.", "At a charge of −2, its 4 nearest O (at first 2.02 Å away) move about 0.15 Å outwards. At a charge of −1 the defect has the localised hole. It is shared by two Pd, which close from 3.19 to 3.01 Å and hold 36% and 16% of its orbital.", "At a charge of 0 it or the atoms near it can rearrange, but the best such structure that was found misses being stable by 0.39 eV where it comes nearest: its 4 nearest O (at first 2.02 Å away) move by up to 0.1 Å outwards and 0.3 Å inwards, and two O have formed a bond of 1.51 Å.", "By these energies the crystal can't form from O₂ at 1000 K and 1 bar (−1.10 eV for O), so, of the growths that its competing phases allow, the one that needs the least of that gas is taken, whether or not it is the best. These energies put the crystal 5 meV per atom above its competing phases of other formulas, which is within the functional's error, so it is taken as level with them, which narrows the chemical potentials' range or fixes them.", "The following capture's numbers are only for information, and aren't settled, since the carrier is loosely trapped, and in GaN such a one's emission came out 0.8 eV too low. At a charge of −1 the defect can capture an electron from the conduction-band bottom, which frees 1.76 eV. The atoms then move, by 4.4 amu^½ Å in mass-weighted distance, and give 0.34 eV to phonons, so the emission peaks at 1.42 eV. Of that relaxation, 0.09 eV is the correction for the cell's size, mostly for the ions' polarisation beyond it. The motion and its forces are only those within the cell. By the forces that set off that motion, the phonons' mean energy is 52 meV, and so the Huang–Rhys factor is 6.6. That makes the band 0.31 eV wide at half its height in the cold, and 0.36 eV at 300 K. The two states' parabolas cross 1.5 eV up, which is the classical barrier to capture without light. Any error in HSE06's gap passes into these energies.", "These further numbers aren't settled. By r²SCAN+rVV10's own states, at +2, 0 and −2, without the trapped one, (0/−2) lies 0.47 eV above the valence-band top.", "These numbers aren't settled, and are only for information. With the Fermi level at the valence-band top, the formation energy came out at 3.26 eV or less at a charge of 0. A bound isn't a run's energy, but that of the next charge with a weakly bound carrier added.", "With the Fermi level at the valence-band top, the formation energy is 4.57 eV at a charge of +2. By these runs that charge is never stable, and in a larger cell the defect may not keep it.", "With the Fermi level less than 0.54 eV below the conduction-band bottom its energy is below zero, so it would form until it had pushed the Fermi level back.", "The size correction reaches 1.7 eV, so the energy at a charge of −2 is less sure. In such a compound of Pd, HSE06's gap may be too wide as well as too narrow, and the levels' depths err with it. The edges' error also passes into the formation energies of charged states, and of those with a shallow or localised carrier."]}, "run_times": {"this_property": ["Our DFT code, r²SCAN single point, 2 runs (10 atoms): 4 s (60 k-points) and 9 s (240 k-points) on 4 vCPUs (Intel Xeon 6975P-C).", "Our DFT code, r²SCAN single point with band energies, 4 runs (10 atoms): from 6 s (60 k-points, bands at 29 k-points) to 31 s (60 k-points, bands at 144 k-points) on 4 vCPUs (Intel Xeon), summing to 61 s.", "Our DFT code, HSE06 single point with band energies (10 atoms, 112 k-points, bands at 3 k-points): 76 s on 16 vCPUs (AMD EPYC).", "Our DFT code, r²SCAN DFPT Γ-point phonons, permittivity and Born charges with their ground state (10 atoms, 108 k-points, further k-points of its own for the field's response): 64 s on 4 vCPUs (AMD EPYC 9R45).", "pydefect, finite-size charge corrections, 22 runs: 2 to 5 s each on 4 vCPUs, summing to 61 s.", "Its runs, timed or not, include those on the perfect crystal, and any on an element, but not those behind its hull of competing phases."]}}